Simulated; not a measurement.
{"material": "amorphous Dy₀.₆Ba₀.₄O₁.₃ on 4H-SiC", "family": "amorphous insulators on GaN and silicon carbide", "design": {"channel": "4H-SiC", "host": "Dy", "guest": "Ba", "share": 0.4, "nitrogen": 0}, "what": "one cell of amorphous Dy₀.₆Ba₀.₄O₁.₃", "formula": "Ba16Dy24O52", "method": "Quenched from the melt with the learned potential PET-MAD, which also gave the vibrations, and relaxed with its cell in r²SCAN (our DFT code). The gap with vibrations is from one snapshot, so its difference from the gap at rest is noisy. A gap is at Γ. It passes over one filled level for every 20 anions, and up to as many empty ones that are spread over fewer than ten atoms. The optical permittivity is from r²SCAN in VASP.", "check_against_measurements": {"summary": "Barriers for holes were compared with 18 photoemission values from three groups, mostly of simple oxides on GaN. A change of insulator within one group's values was 0.63 eV off, against 1.03 eV for predicting no change, but among the metal oxides alone it was hardly better than predicting no change. Barriers for electrons failed the same check (1.6 eV off, no better than no change), and oxynitrides, the interface's own dipole and the other properties are unchecked.", "properties": {"barrier for holes": {"bar": "missed, with an error in a change of 0.63 eV, where 0.5 was allowed and predicting no change gives 1.03", "least_change_taken_as_resolved": "0.65 eV"}}, "failed": {"barrier for electrons": "an error in a change of 1.63 eV, against a bar of 0.50 and 1.60 for predicting no change"}}, "known_limit": "Against 12 measured cases on GaN and SiC, ten of this method's conduction edges were within about 0.8 eV, as often high as low. MgO's was about 3 eV too low, and that of an oxide of Al and Ti 1.5 eV too high. So a change in the barrier for electrons between insulators was no better than predicting none. Where our DFT code holds a lanthanide's 4f shell in the core, it uses pslibrary's PAW files with an added f projector. That projector was set by agreement with VASP, so a repeat in VASP isn't wholly independent.", "caveats": ["The learned potential treated Dy as Y. DFT has Dy with its 4f shell in the core, so the edges leave out any 4f levels.", "By our own rule, a cell is partly crystallised if its cations' strongest Bragg peak is over half a perfect crystal's. Glassy ones have 0.15 to 0.4 of it, and some lie between.", "The hybrid's gaps of these glasses can miss those of real films by about 2 eV either way. Silica's is 9.9 eV against a measured 8.9 (Afanas'ev and Stesmans, 2000), and MgO's barriers on GaN are 2.3 eV for holes and 0.1 for electrons, against a measured 1.2 and 2.8 (Supardan and colleagues, 2019)."], "quench_ps": 13.8, "partly_crystallised": false, "density_g_cm3": 6.671, "optical_permittivity_zz": 3.587, "gap_ev": {"r2scan": 3.148, "hse06": 4.091, "dielectric_dependent_pbe0": 5.063, "dielectric_dependent_pbe0_with_vibrations": 4.834}, "cations": {"Ba": {"anions_around": 5.375, "median_bond_angstrom": 2.691}, "Dy": {"anions_around": 5.5, "median_bond_angstrom": 2.261}}, "largest_force_left_ev_angstrom": 0.024, "structure_from_learned_potential": {"lattice_angstrom": [[12.004, 0.0, 0.0], [0.0, 12.004, 0.0], [0.0, 0.0, 12.004]], "sites_fractional": [["O", 0.5038, 0.0536, 0.9473], ["Dy", 0.0429, 0.7099, 0.1591], ["Dy", 0.5296, 0.6716, 0.118], ["Ba", 0.9301, 0.8204, 0.8673], ["O", 0.9825, 0.2527, 0.818], ["Ba", 0.9504, 0.7592, 0.4313], ["Dy", 0.5306, 0.4054, 0.3106], ["Dy", 0.9209, 0.5859, 0.6699], ["O", 0.416, 0.2753, 0.2177], ["Dy", 0.3634, 0.1051, 0.8309], ["O", 0.077, 0.2888, 0.071], ["O", 0.8813, 0.08, 0.2526], ["O", 0.526, 0.7672, 0.7163], ["Ba", 0.8078, 0.3825, 0.4615], ["Dy", 0.0137, 0.3905, 0.2075], ["O", 0.6639, 0.2707, 0.3566], ["O", 0.2719, 0.834, 0.5607], ["O", 0.9417, 0.5262, 0.3499], ["O", 0.22, 0.6502, 0.1108], ["Dy", 0.5028, 0.9222, 0.3207], ["Ba", 0.602, 0.6704, 0.4524], ["O", 0.6794, 0.5818, 0.0633], ["O", 0.5788, 0.8847, 0.4818], ["Dy", 0.1167, 0.3003, 0.6652], ["O", 0.1825, 0.4622, 0.2771], ["O", 0.2395, 0.089, 0.9777], ["O", 0.3524, 0.5475, 0.6863], ["Dy", 0.4918, 0.1592, 0.0971], ["O", 0.1542, 0.06, 0.301], ["O", 0.573, 0.0055, 0.7062], ["Ba", 0.7552, 0.8932, 0.1451], ["O", 0.0513, 0.9426, 0.4689], ["O", 0.6817, 0.5164, 0.3369], ["O", 0.454, 0.2416, 0.7281], ["O", 0.0444, 0.8506, 0.0434], ["Dy", 0.7447, 0.2044, 0.2177], ["Dy", 0.0032, 0.1069, 0.3963], ["O", 0.7728, 0.6591, 0.6072], ["O", 0.4348, 0.2967, 0.961], ["O", 0.2182, 0.3528, 0.5299], ["Dy", 0.8051, 0.5617, 0.2097], ["Dy", 0.388, 0.3892, 0.8054], ["O", 0.3598, 0.9346, 0.7816], ["O", 0.2101, 0.5911, 0.4789], ["Dy", 0.4065, 0.6736, 0.8175], ["Ba", 0.0619, 0.0579, 0.1202], ["Dy", 0.8937, 0.1517, 0.696], ["O", 0.1261, 0.7567, 0.3152], ["O", 0.9991, 0.4367, 0.6054], ["Dy", 0.354, 0.4738, 0.52], ["Ba", 0.118, 0.5662, 0.9237], ["Dy", 0.2739, 0.6404, 0.2961], ["O", 0.0181, 0.2908, 0.3639], ["Ba", 0.269, 0.857, 0.003], ["Ba", 0.295, 0.4093, 0.1024], ["Ba", 0.6853, 0.6228, 0.8391], ["O", 0.4693, 0.7667, 0.9699], ["O", 0.7464, 0.2171, 0.6289], ["Dy", 0.439, 0.9084, 0.609], ["O", 0.6867, 0.4068, 0.8711], ["Ba", 0.1222, 0.9727, 0.6657], ["Dy", 0.1383, 0.228, 0.9126], ["Dy", 0.5777, 0.4183, 0.0145], ["Dy", 0.5525, 0.9018, 0.8634], ["Ba", 0.8748, 0.3964, 0.9542], ["Ba", 0.2919, 0.2124, 0.3775], ["Ba", 0.6377, 0.2015, 0.8251], ["O", 0.2068, 0.3821, 0.8413], ["O", 0.2297, 0.7129, 0.8232], ["O", 0.0236, 0.1652, 0.5766], ["Ba", 0.5638, 0.1729, 0.531], ["O", 0.6443, 0.2499, 0.0699], ["O", 0.7222, 0.8444, 0.9001], ["Dy", 0.0889, 0.457, 0.4386], ["O", 0.8711, 0.7371, 0.2278], ["O", 0.4285, 0.5637, 0.3811], ["O", 0.6016, 0.783, 0.2388], ["O", 0.9092, 0.5916, 0.8449], ["Ba", 0.7321, 0.8809, 0.639], ["O", 0.4709, 0.5258, 0.8984], ["O", 0.3798, 0.012, 0.4439], ["O", 0.0331, 0.7209, 0.6456], ["O", 0.5907, 0.0491, 0.2136], ["Dy", 0.2214, 0.906, 0.3876], ["O", 0.4566, 0.3409, 0.4623], ["O", 0.3545, 0.8166, 0.2817], ["Dy", 0.2078, 0.6871, 0.6343], ["O", 0.9065, 0.9791, 0.7301], ["O", 0.9749, 0.5459, 0.1001], ["O", 0.2045, 0.1596, 0.7488], ["O", 0.8332, 0.3654, 0.1784], ["O", 0.4762, 0.5034, 0.1537]]}, "structure_after_r2scan": {"lattice_angstrom": [[12.159, 0.167, -0.446], [0.167, 11.731, 0.242], [-0.446, 0.242, 12.116]], "sites_fractional": [["O", 0.515, 0.0771, 0.9282], ["Dy", 0.0419, 0.7081, 0.1673], ["Dy", 0.5289, 0.6674, 0.1028], ["Ba", 0.9157, 0.8207, 0.8944], ["O", 0.9724, 0.2362, 0.8433], ["Ba", 0.9428, 0.77, 0.4223], ["Dy", 0.5335, 0.3976, 0.3141], ["Dy", 0.9261, 0.5838, 0.664], ["O", 0.4187, 0.2739, 0.2196], ["Dy", 0.357, 0.1145, 0.8245], ["O", 0.0801, 0.2871, 0.0771], ["O", 0.8809, 0.0778, 0.2594], ["O", 0.5329, 0.7737, 0.7235], ["Ba", 0.8245, 0.3754, 0.461], ["Dy", 0.0208, 0.3945, 0.2044], ["O", 0.6775, 0.2656, 0.3501], ["O", 0.2822, 0.822, 0.5612], ["O", 0.9483, 0.5309, 0.3398], ["O", 0.2207, 0.6512, 0.1201], ["Dy", 0.4899, 0.9108, 0.3177], ["Ba", 0.6064, 0.6598, 0.4442], ["O", 0.6789, 0.5879, 0.0576], ["O", 0.5804, 0.8818, 0.4808], ["Dy", 0.1247, 0.2908, 0.6616], ["O", 0.1835, 0.4586, 0.279], ["O", 0.2835, 0.1121, 0.9935], ["O", 0.362, 0.5547, 0.6868], ["Dy", 0.4749, 0.1606, 0.0859], ["O", 0.1444, 0.0597, 0.3025], ["O", 0.5725, 0.0149, 0.6946], ["Ba", 0.7233, 0.8986, 0.1405], ["O", 0.0613, 0.9401, 0.4768], ["O", 0.6897, 0.5117, 0.3298], ["O", 0.4131, 0.274, 0.7289], ["O", 0.0566, 0.8567, 0.0539], ["Dy", 0.7554, 0.2175, 0.212], ["Dy", 0.0068, 0.1078, 0.4025], ["O", 0.776, 0.6587, 0.5938], ["O", 0.4327, 0.3198, 0.9702], ["O", 0.2249, 0.3359, 0.5318], ["Dy", 0.8057, 0.5649, 0.2069], ["Dy", 0.3697, 0.4158, 0.821], ["O", 0.3655, 0.943, 0.7664], ["O", 0.2307, 0.5707, 0.4778], ["Dy", 0.3984, 0.7045, 0.8175], ["Ba", 0.0362, 0.063, 0.1259], ["Dy", 0.9024, 0.1426, 0.7056], ["O", 0.1261, 0.7478, 0.3262], ["O", 0.0076, 0.4337, 0.6], ["Dy", 0.3706, 0.4441, 0.5364], ["Ba", 0.1177, 0.5828, 0.9255], ["Dy", 0.2784, 0.6314, 0.306], ["O", 0.0227, 0.2925, 0.3632], ["Ba", 0.2767, 0.8627, 0.0558], ["Ba", 0.2982, 0.4168, 0.1073], ["Ba", 0.6803, 0.6257, 0.8348], ["O", 0.4614, 0.7923, 0.969], ["O", 0.7522, 0.2103, 0.627], ["Dy", 0.4414, 0.9111, 0.6022], ["O", 0.6772, 0.413, 0.8716], ["Ba", 0.1282, 0.9396, 0.683], ["Dy", 0.1416, 0.2288, 0.9235], ["Dy", 0.581, 0.4192, 0.0175], ["Dy", 0.5522, 0.9175, 0.8581], ["Ba", 0.8769, 0.3992, 0.9493], ["Ba", 0.2918, 0.2105, 0.3664], ["Ba", 0.6198, 0.2214, 0.7928], ["O", 0.1928, 0.3857, 0.8408], ["O", 0.2196, 0.7164, 0.8054], ["O", 0.0142, 0.1679, 0.5799], ["Ba", 0.592, 0.1412, 0.4951], ["O", 0.6361, 0.2448, 0.0765], ["O", 0.7178, 0.8556, 0.9152], ["Dy", 0.0958, 0.4569, 0.4374], ["O", 0.8685, 0.7452, 0.2117], ["O", 0.4336, 0.5417, 0.3918], ["O", 0.5871, 0.7725, 0.2379], ["O", 0.9124, 0.5993, 0.8366], ["Ba", 0.7291, 0.8747, 0.6454], ["O", 0.4646, 0.5545, 0.9138], ["O", 0.3761, 0.0048, 0.4375], ["O", 0.0378, 0.704, 0.615], ["O", 0.5584, 0.0321, 0.2075], ["Dy", 0.2177, 0.9011, 0.3928], ["O", 0.4706, 0.3151, 0.4643], ["O", 0.3387, 0.8174, 0.2759], ["Dy", 0.2135, 0.6702, 0.6215], ["O", 0.9119, 0.9618, 0.7348], ["O", 0.9768, 0.5519, 0.0942], ["O", 0.1815, 0.1409, 0.7684], ["O", 0.8377, 0.3717, 0.1684], ["O", 0.4835, 0.5003, 0.1552]]}, "run_times": ["r²SCAN and HSE06 on the channel's crystal in our DFT code (8 atoms): 8 s on 16 vCPUs (Intel Xeon).", "melt, quench and vibrations of the glass with PET-MAD, 6 runs (92 atoms): 1,595 to 1,650 s each on 4 vCPUs (AMD EPYC).", "r²SCAN relaxation of the glass in our DFT code, 6 runs (92 atoms): 220 to 432 s each on 16 vCPUs (Intel Xeon).", "levels of the glass in our DFT code, once with HSE06 and twice with dielectric-dependent PBE0, 6 runs (92 atoms): 389 to 775 s each on 16 vCPUs (Intel Xeon).", "melt and quench of the insulator on the channel with PET-MAD, 10 runs (272 atoms): 1,109 to 1,597 s each on 16 vCPUs (AMD EPYC).", "r²SCAN relaxation of the stack in our DFT code, 10 runs (368 atoms): 346 to 741 s each on 16 vCPUs (Intel Xeon)."]}